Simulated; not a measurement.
{"formula": "Cs2CaSnCl6", "space_group": "Fm-3m", "property": "relaxed structure and formation energy", "method": {"name": "r²SCAN+rVV10", "program": "dft"}, "notes": ["A learned potential took the relaxation's first steps, and DFT finished it. No distortion of lower symmetry was looked for, except any that an order of spins or orbitals brings, so the crystal may be unstable against one.", "The values with spin–orbit coupling rest on a further run, with no atom moved. All the others leave it out.", "The hull is built from a list of measured and predicted phases of these elements, in the same method. Most of those were relaxed by a learned potential and then loosely by DFT, which in a few left the potential's cell as it was.", "The formation energy is relative to bcc Cs, fcc Ca, grey Sn and Cl₂ molecules.", "Our list of phases has no other structure of this formula, so none was compared.", "The relaxed crystal is itself among the listed phases, one from the Materials Project.", "The gap of a halide in r²SCAN+rVV10 is typically 25 to 35% too narrow, by our tests.", "With spin–orbit coupling a gap in r²SCAN+rVV10 is usually too narrow, so it needn't be nearer the real one than the gap without."], "values": {"formation_energy_eV_per_atom": -2.178, "energy_above_hull_meV_per_atom": 30, "cohesive_energy_eV_per_atom": 3.69, "band_gap_eV": 3.89, "gap_is_direct": true, "least_direct_gap_eV": 3.89, "density_g_per_cm3": 3.25, "volume_Å3_per_atom": 32.56, "magnetic_order": "none", "formation_energy_with_spin_orbit_eV_per_atom": -2.174, "band_gap_with_spin_orbit_eV": 3.79, "least_direct_gap_with_spin_orbit_eV": 3.79, "dimensions_of_bonding": 3, "is_polar": false, "nearest_neighbours_Å": {"Ca–Cl": 2.68, "Sn–Cl": 2.78, "Cs–Cl": 3.86}, "neighbours": {"Cs": "12 Cl at 3.86 Å [CsCl₁₂ cuboctahedron]", "Ca": "6 Cl at 2.68 Å [CaCl₆ octahedron]", "Sn": "6 Cl at 2.78 Å [SnCl₆ octahedron]", "Cl": "1 Ca at 2.68 Å, 1 Sn at 2.78 Å and 4 Cs at 3.86 Å"}, "lowest_mixture_of_other_formulas": [{"formula": "CsCaCl3", "space_group": "Pm-3m", "share_of_atoms": 0.5, "formation_energy_eV_per_atom": -2.691, "structure_is_from": "the Materials Project"}, {"formula": "CsSnCl3", "space_group": "P2_1/c", "share_of_atoms": 0.5, "formation_energy_eV_per_atom": -1.724, "structure_is_from": "the Materials Project"}], "energy_above_that_mixture_meV_per_atom": 30}, "structure": {"cell": {"a": 10.92}, "sites": [["Cs", "8c", 0.25, 0.25, 0.25], ["Ca", "4a", 0, 0, 0], ["Sn", "4b", 0.5, 0.5, 0.5], ["Cl", "24e", 0.2455, 0, 0]], "relaxed_in": "r²SCAN+rVV10", "before_relaxation": {"source": "a calculated one from the Materials Project", "space_group": "Fm-3m", "cell": {"a": 11.128}, "sites": [["Cs", "8c", 0.25, 0.25, 0.25], ["Ca", "4a", 0, 0, 0], ["Sn", "4b", 0.5, 0.5, 0.5], ["Cl", "24e", 0.2453, 0, 0]]}}, "notes_on_the_results": {"notes": ["Through its 6 Cl, Ca shares corners with 6 Sn. Through its 6 Cl, Sn shares corners with 6 Ca. That count leaves out Cs.", "No moments survive from a start with parallel spins.", "The band gap is direct, at L."], "on_the_method": {"known_error": "On compounds with a large volume per atom in our tests, it missed measured formation enthalpies by 0.06 eV per atom and volumes by 1.7% on average. Its competing phases and elements may have used any of our builds. Put on one zero, their energies agreed within 0.13 meV per atom in nine of ten, but about one magnetic run in fifty ended in another state."}}, "run_times": {"relaxation_and_ground_state": ["r²SCAN+rVV10 single point, 3 runs (10 atoms): from 10 s (3×3×3 k-mesh) to 14 s (3×3×3 k-mesh, spin-polarised) on 4 vCPUs (Intel Xeon), summing to 37 s.", "r²SCAN+rVV10 relaxation (10 atoms, 3×3×3 k-mesh, 5 steps): 17 s on 4 vCPUs (Intel Xeon).", "r²SCAN+rVV10 single point with band energies, 2 runs (10 atoms, 3×3×3 k-mesh): 9 s (bands at 3 k-points) and 18 s (bands at 21 k-points) on 4 vCPUs (Intel Xeon).", "r²SCAN+rVV10+SOC single point with band energies, 2 runs (10 atoms, 3×3×3 k-mesh): 4 s (with a search for the band edges over many further k-points) and 5 s (bands at 7 k-points) on 16 vCPUs.", "Together these used 7.8 vCPU-minutes."]}}